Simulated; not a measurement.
{"formula": "KReO4", "space_group": "I4_1/a", "property": "Seebeck coefficient against doping and temperature", "of": {"carriers": "electrons"}, "method": {"name": "Boltzmann equation at a constant relaxation time, on r²SCAN's bands with spin–orbit coupling", "program": "The DFT code and BoltzTraP2 26.3.1", "known_error": "In our only tests with gaps over 1 eV in r²SCAN, on three oxides and TiCoSb, whose gaps reach 2.2 eV, it fell short of all 14 measured coefficients, typically by a third."}, "notes": ["BoltzTraP2 interpolated the bands from 48 k-points that symmetry leaves distinct, and misses further points near the edges by about 3 meV.", "Each mass is that of one parabolic band with as many electrons and the same conductivity or Seebeck coefficient.", "The values without an axis are for grains of all orientations side by side.", "While one sign of carrier conducts, the coefficient depends on how the relaxation time changes with energy, and not on its length. The second set of values has scattering in proportion to the density of states, which in doped crystals missed measurements by more, nearly always falling short, and sometimes had the wrong sign.", "Doping only moves the Fermi level in the static crystal's bands, which is crude at 10²¹ per cm³. Phonon drag and polarons are left out, and whether the crystal can be so doped or so heated isn't calculated.", "The remaining notes are on the crystal's structure and ground state.", "The gap in r²SCAN is typically 20 to 30% too narrow, by our tests."], "caution": "Some of these results are doubtful; see the notes after them.", "structure": {"origin_choice": 2, "cell": {"a": 5.699, "c": 12.495}, "sites": [["K", "4a", 0, 0.25, 0.125], ["Re", "4b", 0, 0.25, 0.625], ["O", "16f", 0.1244, 0.0336, 0.7039]], "relaxed_in": "r²SCAN", "starting_structure": "a measured one from the Crystallography Open Database"}, "values": {"net_doping_per_cm3": [1e+18, 1e+19, 1e+20, 1e+21], "seebeck_coefficient_microvolt_per_K": {"300 K": [-646, -448, -254, -93], "600 K": [-748, -550, -353, -170], "900 K": [-806, -608, -410, -218]}, "seebeck_coefficient_with_scattering_by_density_of_states_microvolt_per_K": {"300 K": [-584, -387, -195, -29], "600 K": [-678, -480, -283, -95], "900 K": [-738, -539, -342, -148]}, "seebeck_coefficient_by_axis_microvolt_per_K": {"a": {"300 K": [-644, -446, -252, -95], "600 K": [-750, -552, -356, -174], "900 K": [-806, -608, -410, -218]}, "c": {"300 K": [-655, -457, -263, -87], "600 K": [-739, -541, -344, -154], "900 K": [-804, -606, -408, -217]}}, "conductivity_over_relaxation_time_1e18_per_ohm_m_s": {"300 K": [0.0075, 0.075, 0.73, 5.6], "600 K": [0.0046, 0.046, 0.45, 3.7], "900 K": [0.0029, 0.029, 0.29, 2.6]}, "conductivity_over_relaxation_time_by_axis_1e18_per_ohm_m_s": {"a": {"300 K": [0.0092, 0.091, 0.88, 6.6], "600 K": [0.0056, 0.056, 0.54, 4.5], "900 K": [0.0036, 0.036, 0.35, 3.1]}, "c": {"300 K": [0.0043, 0.043, 0.43, 3.5], "600 K": [0.0026, 0.026, 0.26, 2.1], "900 K": [0.0016, 0.016, 0.16, 1.4]}}, "fermi_level_above_the_conduction_band_bottom_eV": {"300 K": [-0.13, -0.07, -0.01, 0.08], "600 K": [-0.34, -0.22, -0.1, 0.04], "900 K": [-0.57, -0.4, -0.21, -0.03]}, "conductivity_mass_in_electron_masses": {"300 K": [3.7, 3.7, 3.9, 5.1], "600 K": [6.1, 6.2, 6.3, 7.6], "900 K": [9.6, 9.7, 9.8, 11]}, "seebeck_mass_in_electron_masses": {"300 K": [3.3, 3.3, 3.3, 3.3], "600 K": [3.6, 3.6, 3.6, 3.7], "900 K": [3.7, 3.7, 3.7, 3.7]}, "highest_power_factor_over_relaxation_time_1e10_W_per_m_K2_s": {"300 K": 5.9, "600 K": 11, "900 K": 12}, "doping_at_that_power_factor_per_cm3": {"300 K": 4e+20, "600 K": 9e+20, "900 K": 1e+21}, "seebeck_coefficient_at_that_power_factor_microvolt_per_K": {"300 K": -157, "600 K": -176, "900 K": -218}, "gap_of_these_bands_eV": 4.55}, "ground_state": {"method": "r²SCAN", "program": "dft", "energy_above_hull_meV_per_atom": 0, "magnetic_order": "none"}, "notes_on_the_results": {"notes": ["The bands have a gap of 4.55 eV, against a gap of 4.59 eV without spin–orbit coupling.", "Within 0.3 eV of their bottom, the conduction bands have minima at Γ (one valley), at Γ (one valley, 0.15 eV higher) and at the zone-boundary point k = (0, 0, 1) (one valley, shared by 2 bands, 0.28 eV higher). Here k is in the reciprocal axes of the conventional cell. Valleys with a barrier of under 15 meV between them count as one.", "The highest power factor is sought among the dopings of 10¹⁷ to 10²¹ per cm³ that give the coefficient the carriers' own sign, and leave the Fermi level within 0.5 eV of the gap. At 900 K it is still rising at one of those limits.", "The remaining notes are on the crystal's structure and ground state.", "An estimate puts this formula's other structure higher. It rests on a stored DFT result in the DFT code's r²SCAN+rVV10, shifted by a fit to the scale of the DFT code's r²SCAN. Only the shift depends on a structure that a learned potential relaxed."]}, "run_times": {"this_property": ["r²SCAN+SOC single point with band energies, 2 runs (12 atoms, 4×4×4 k-mesh): 10 s (bands at 34 k-points) and 11 s (bands at 38 k-points) on 16 vCPUs (AMD EPYC).", "BoltzTraP2, band interpolation and Boltzmann transport (12 atoms, 15 bands, 48 irreducible k-points): 6 s on 4 vCPUs (Intel Xeon).", "BoltzTraP2, band interpolation and search for valleys (12 atoms, 15 bands, 48 irreducible k-points): 2 s on 4 vCPUs (Intel Xeon).", "Together these used 6.1 vCPU-minutes."]}}